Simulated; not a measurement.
{"formula": "RbTlBeBr4", "space_group": "P2_1/m", "property": "refractive index and optical absorption", "method": {"name": "r²SCAN with spin–orbit coupling, by independent particles, with the shift that would give HSE06's gap without the coupling, and without excitons, local fields or phonons", "program": "dft", "known_error": "In our tests it missed 15 measured gaps of compounds of Tl, Pb or Bi by 0.4 eV on average, mostly too low, and eight refractive indices were 4% too high."}, "notes": ["Each transition is smeared by 0.1 eV, which limits how well an onset is placed.", "In our tests on five halides of Tl or Pb, HSE06's gap with the coupling was 0.4 to 1.0 eV narrower than the measured one.", "The remaining notes are on the crystal's structure and ground state.", "Without spin–orbit coupling, the gap in r²SCAN+rVV10 of a halide of Tl or Pb is typically about 10% too narrow.", "With spin–orbit coupling a gap in r²SCAN+rVV10 is usually too narrow, so it needn't be nearer the real one than the gap without."], "values": {"refractive_index_at_long_wavelengths": 1.88, "electronic_permittivity": 3.53, "refractive_index_at_589_nm": 1.93, "refractive_index_at_589_nm_by_polarisation": {"perpendicular to the bc plane": 1.91, "along b": 1.94, "along c": 1.94}, "birefringence_at_long_wavelengths": 0.023, "birefringence_at_589_nm": 0.027, "abbe_number": 25, "onset_of_direct_absorption_at_1_per_μm_eV": 4.79, "onset_above_band_gap_eV": 0.15, "onset_of_direct_absorption_at_10_per_μm_eV": 4.82, "direct_absorption_at_589_nm_per_μm": 0, "efficiency_of_an_ideal_solar_cell_0.5_μm_thick_by_direct_absorption_percent": 0.0}, "structure": {"cell": {"a": 6.867, "b": 7.113, "c": 9.366, "beta": 109.07}, "sites": [["Rb", "2e", 0.2026, 0.25, 0.0316], ["Tl", "2e", 0.3102, 0.25, 0.589], ["Be", "2e", 0.8202, 0.25, 0.2295], ["Br", "2e", 0.598, 0.25, 0.3511], ["Br", "2e", 0.6707, 0.25, 0.9802], ["Br", "4f", 0.0215, 0.0042, 0.293]], "relaxed_in": "r²SCAN+rVV10", "starting_structure": "a calculated one from the Alexandria database"}, "ground_state": {"method": "r²SCAN+rVV10", "program": "dft", "energy_above_hull_meV_per_atom": 7, "magnetic_order": "none"}, "notes_on_the_results": {"notes": ["Every transition is moved up by 0.55 eV, which without the coupling would make the least direct gap 5.24 eV, as in HSE06. The coupling narrows r²SCAN's least direct gap by 0.45 eV, to 4.24 eV, which the shift makes 4.79 eV. It narrows r²SCAN's band gap by 0.46 eV, and the same change turns the 5.10 eV in HSE06 into 4.64 eV.", "All polarisations reach 1 per μm together, at 4.79 eV.", "Up to 12 eV, the mean ε₂, smoothed by 0.1 eV, has peaks of 3.0 at 5.2 eV, 4.0 at 6.5 eV and 4.7 at 9.0 eV.", "Without the coupling, by the same functional and shift, absorption would reach 1 per μm at 5.24 eV, which is 0.14 eV above its band gap of 5.10 eV; the spread between polarisations would be 0.13 eV; the index at 589 nm would be 1.91; the Abbe number would be 27.6; a film's efficiency would be 0.0%."]}, "run_times": {"this_property": ["r²SCAN single point (14 atoms, 24 k-points): 14 s on 4 vCPUs (Intel Xeon).", "r²SCAN single point (14 atoms, 96 k-points): 5 s on 16 vCPUs (AMD EPYC).", "r²SCAN single point with band energies, 2 runs (14 atoms, 24 k-points): 10 s (bands at 30 k-points) and 12 s (bands at 77 k-points) on 16 vCPUs (Intel Xeon).", "r²SCAN single point with band energies (14 atoms, 24 k-points, bands at 16 k-points): 28 s on 4 vCPUs (Intel Xeon).", "HSE06 single point with band energies (14 atoms, 18 k-points, bands at 10 k-points): 10 s on 16 vCPUs (AMD EPYC).", "r²SCAN+SOC single point with band energies (14 atoms, 24 k-points, with a search for the band edges over many further k-points): 19 s on 16 vCPUs (Intel Xeon).", "r²SCAN+SOC single point with independent-particle optics (14 atoms, 80 k-points, 640-point k-mesh for the optics, 256 bands): 13 min on 16 vCPUs (Intel Xeon).", "r²SCAN single point with independent-particle optics (14 atoms, 80 k-points, 640-point k-mesh for the optics, 128 bands): 30 s on 16 vCPUs (AMD EPYC).", "r²SCAN single point with independent-particle optics (14 atoms, 48 k-points, 24-point k-mesh for the optics, 128 bands, k·p interpolation between the k-points): 1.9 min on 4 vCPUs (Intel Xeon).", "Together these used 4.0 vCPU-hours."]}}